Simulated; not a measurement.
{"formula": "HfGeO4", "space_group": "I4_1/a", "property": "point defect", "of": {"defect": "Fe on Hf's site"}, "method": {"name": "r²SCAN supercell at one k-point, searched from several starting structures in PBEsol, corrected for its size, and set against HSE06's band edges", "program": "VASP 6.6.1, with our DFT code for the band edges and the permittivity, and pydefect 0.10.1 for the correction", "known_error": "Twenty-nine levels of Ti to Cu, nearly all in tetrahedral semiconductors, were 0.2 eV from measured ones on average, but both in gaps of over 3.5 eV were 0.8 too high; formation energies were 0.5 eV off for Schottky and Frenkel pairs, nearly all in halides, and a like calculation of neutral oxygen vacancies was 0.8 eV off."}, "notes": ["Charges from +4 to −4 were calculated, in a supercell of 96 atoms whose images lie 9.7 Å apart. There, at one mean-value k-point, away from Γ, VASP relaxed 76 defect structures with PBEsol, and then, with r²SCAN, the best at each charge that the defect held. A relaxation stops, often at its first step in the second functional, once it is predicted to gain under 4 meV more in the first or 8 meV in the second, and that gain is counted. One that runs out of steps may have up to 50 meV left. The size correction (after Kumagai and Oba) uses a static permittivity of 13.9 to 17.3 by axis.", "The remaining notes are on the crystal's structure and ground state.", "The gap in r²SCAN is typically 20 to 30% too narrow, by our tests."], "caution": "Some of these results are doubtful; see the notes after them.", "values": {"host_band_gap_eV": 6.21, "stable_charges": null, "transition_levels": [{"charges": "-3/-4", "above_valence_band_eV": null, "below_conduction_band_eV": null}], "growth_for_these_energies": {"favours_the_defect": "most", "chemical_potentials_from_elements_at_0_K_eV": {"Fe": -2.57, "Hf": -9.31}, "in_equilibrium_with": ["O₂ gas at 1000 K and 1 bar", "solid GeO₂ from the Materials Project", "solid Fe₂O₃ from the Materials Project"]}, "unpaired_electrons": {"-4": 4}}, "structure": {"origin_choice": 2, "cell": {"a": 4.854, "c": 10.52}, "sites": [["Hf", "4a", 0, 0.25, 0.125], ["Ge", "4b", 0, 0.25, 0.625], ["O", "16f", 0.1725, 0.0183, 0.2933]], "relaxed_in": "r²SCAN", "starting_structure": "a measured one from the Crystallography Open Database"}, "ground_state": {"method": "r²SCAN", "program": "our DFT code", "energy_above_hull_meV_per_atom": 0, "magnetic_order": "none"}, "notes_on_the_results": {"notes": ["Aligned by the mean electrostatic potential, HSE06's valence-band top lies 0.79 eV below r²SCAN's, and its conduction-band bottom 0.44 eV above r²SCAN's, whose gap is 4.99 eV with the supercell's settings. These values leave out spin–orbit coupling, which hardly changes the ground state's gap. Unless it is said below, a deep level stays put while those edges move, so its depth changes by that edge's shift.", "With r²SCAN, VASP also ran the states that are stable or nearly so in a larger supercell, of 192 atoms whose images lie 13.7 Å apart, but at a charge of −4, a carrier that was held in the first cell didn't stay localised there. So they all keep the first cell's energies, of which that state's is less sure than usual.", "The level (−3/−4) isn't given: a further hole may well be held like the one before it, but this method can't show how deeply. Whatever that state's energy, the charges −2 and −4 cross 5.42 eV above the valence-band top and 0.79 eV below the conduction-band bottom.", "At a charge of −2, with four unpaired electrons and 94% of the atoms' spin on one Fe, it has 8 O at 2.20 to 2.31 Å, where Hf had 8 O at 2.13 to 2.26 Å. At a charge of −1, with five unpaired electrons and 86% of the atoms' spin on one Fe, it has 8 O at 2.08 to 2.30 Å, where Hf had 8 O at 2.13 to 2.26 Å. At a charge of −4, with four unpaired electrons and 94% of the atoms' spin on one Fe, it has 8 O at 2.17 to 2.34 Å, where Hf had 8 O at 2.13 to 2.26 Å. At a charge of +3, with three unpaired electrons and 75% of the atoms' spin on one Fe, it has 6 O at 1.84 to 1.92 Å, where Hf had 8 O at 2.13 to 2.26 Å (of which 2 O are now 2.69 to 3.03 Å away), and lies 0.6 Å off the site, and one O atom has moved 1.1 Å towards the defect's site, and two O have formed a bond of 1.41 Å.", "The following capture's numbers are only for information, and aren't settled, since the energy of one of its two charges isn't. At a charge of −2 the defect can capture a hole from the valence-band top, which frees 3.86 eV. The atoms then move, by 1.9 amu^½ Å in mass-weighted distance, and give 0.78 eV to phonons, so the emission peaks at 3.08 eV. Of that relaxation, 0.32 eV is the correction for the cell's size, mostly for the ions' polarisation beyond it. The motion and its forces are only those within the cell. By the forces that set off that motion, the phonons' mean energy is 65 meV, and so the Huang–Rhys factor is 12. That makes the band 0.53 eV wide at half its height in the cold, and 0.57 eV at 300 K. The two states' parabolas cross 3.0 eV up, which is the classical barrier to capture without light. Any error in HSE06's gap passes into these energies.", "Where Fe has a partly filled d or f shell, its levels are less sure, since r²SCAN misplaces such a shell. The spin isn't settled, since with five unpaired electrons the charge of +3 lies only about 0.12 eV higher than with three.", "These further numbers aren't settled. A state at a charge of −3 isn't counted, since some of the charge is in a band. If it is counted, then by r²SCAN's own states, at +4, +3, +2, +1, 0, −1, −2, −3 and −4, the metastable (−3/−4) lies 1.88 eV below the conduction-band bottom. A carrier in a wide orbital is counted from its band edge there, and moves with it from r²SCAN to HSE06. The energy of so spread an electron depends on the cell. At its one k-point, the perfect crystal's lowest empty level lies 0.00 eV above the conduction-band bottom.", "Whether a charge more positive than −3 is stable isn't known, since that turns on an energy that this method can't give.", "These numbers aren't settled, and are only for information. The charges that came out stable are +3, −1, −2 and −4. With the Fermi level at the valence-band top, the formation energy came out at 0.88 eV at a charge of +4, 0.29 eV at +3, 1.34 eV at +2, 2.57 eV at +1, 3.30 eV at 0, 4.16 eV at −1, 8.02 eV at −2 and 18.61 eV or less at −3. A bound isn't a run's energy, but that of the next charge with a weakly bound carrier added. Counted from the valence-band top, the runs put the level (+3/−1) at 0.97 eV, the level (−1/−2) at 3.86 eV and the level (−2/−4) at 5.42 eV. In mid-gap the formation energy came out at 1.05 eV.", "O₂ is taken as no richer than at 1000 K and 1 bar, and all else is at 0 K. With the Fermi level less than 1.50 eV below the conduction-band bottom its energy is below zero, so it would form until it had pushed the Fermi level back.", "Only the nearest neighbours are listed, so longer bonds may be left out. HSE06 often makes so wide a gap too narrow, by a few tenths of an eV or, in the widest, by over 2 eV, so levels may lie further from one edge or both than is given, and one just inside the true gap may be missed. The edges' error also passes into the formation energies of charged states, and of those with a shallow or localised carrier."]}, "run_times": {"this_property": ["Our DFT code, r²SCAN single point (12 atoms, 75 k-points): 5 s on 4 vCPUs (Intel Xeon 6975P-C).", "Our DFT code, HSE06 single point with band energies (12 atoms, 4×4×4 k-mesh, bands at 2 k-points): 31 s on 16 vCPUs (AMD EPYC).", "Our DFT code, r²SCAN single point with band energies (12 atoms, 147 k-points, bands at 4 k-points): 5 s on 4 vCPUs (Intel Xeon 6975P-C).", "Our DFT code, r²SCAN DFPT Γ-point phonons, permittivity and Born charges with their ground state (12 atoms, 75 k-points, further k-points of its own for the field's response): 48 s on 4 vCPUs (Intel Xeon 6975P-C).", "pydefect, finite-size charge corrections, 82 runs: 1 to 4 s each on 4 vCPUs, summing to 3.5 min.", "Its runs, timed or not, include those on the perfect crystal, and any on an element, but not those behind its hull of competing phases."]}}